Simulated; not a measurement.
{"formula": "RhCuAgZn", "space_group": "F-43m", "property": "Bader charges", "method": {"name": "r²SCAN, with Bader's analysis of the density", "program": "our DFT code", "known_error": "In our tests on over 100 crystals, our DFT code's and VASP's mean charges of an element differed by 0.01 e in the median, and by about 0.3 e at most, in perchlorates, where our DFT code's match a calculation with all the electrons."}, "notes": ["A Bader charge is not an oxidation state: in a salt it's usually smaller, and in an alloy it also counts how the atoms share the space.", "Our own script averages the atoms' charges, and gives any maximum of the density on a bond between two like atoms of a non-metal or metalloid to those atoms.", "Electrons between the atoms, as in an electride, count as an atom's unless the density has a maximum there."], "values": {"mean_charges_e": {"Rh": -0.46, "Cu": 0.15, "Ag": -0.12, "Zn": 0.43}, "mean_basin_volumes_Å3": {"Rh": 16.9, "Cu": 11.4, "Ag": 15.5, "Zn": 11.2}}, "structure": {"cell": {"a": 6.038}, "sites": [["Rh", "4a", 0, 0, 0], ["Cu", "4c", 0.25, 0.25, 0.25], ["Ag", "4b", 0.5, 0.5, 0.5], ["Zn", "4d", 0.75, 0.75, 0.75]], "relaxed_in": "r²SCAN", "starting_structure": "a calculated one from the Alexandria database"}, "ground_state": {"method": "r²SCAN", "program": "our DFT code", "energy_above_hull_meV_per_atom": 108, "magnetic_order": "none"}, "run_times": {"this_property": ["Our DFT code, r²SCAN single point with Bader charges (4 atoms, 16×16×16 k-mesh): 17 s on 4 vCPUs (Intel Xeon)."]}}